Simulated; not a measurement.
{"formula": "K2MnSe2", "space_group": "Ibam", "property": "refractive index and optical absorption", "method": {"name": "r²SCAN+rVV10 by independent particles, moved to HSE06's gap, without excitons, local fields, phonons or spin–orbit coupling", "program": "dft", "known_error": "We have no test on magnets, and in our tests on 54 other crystals with direct gaps over 1.2 eV, it missed the refractive index measured below the gap by 3% on average."}, "notes": ["In a magnet one shift for all transitions is crude, and those within an ion's own shell, which colour many such crystals, are missing.", "The onsets share the error of HSE06's gap. In our tests on eight chalcogenides of divalent manganese, HSE06 missed the measured gap by 0.3 eV on average, and was about 1 eV too narrow in the one oxide.", "The remaining notes are on the crystal's structure and ground state.", "Without a U, the gap in r²SCAN+rVV10 of a compound with moments on an open d shell can be several times too narrow.", "r²SCAN+rVV10 can choose the wrong magnetic order, or give one to a crystal that really has none."], "structure": {"cell": {"a": 7.065, "b": 13.13, "c": 6.327}, "sites": [["K", "8j", 0.1634, 0.3543, 0], ["Mn", "4a", 0, 0, 0.25], ["Se", "8j", 0.1981, 0.1061, 0]], "relaxed_in": "r²SCAN+rVV10", "starting_structure": "a measured one from the Crystallography Open Database"}, "values": {"refractive_index_at_long_wavelengths": 2.03, "electronic_permittivity": 4.14, "refractive_index_at_589_nm": 2.14, "refractive_index_at_589_nm_by_polarisation": {"along a": 2.1, "along b": 2.09, "along c": 2.22}, "birefringence_at_long_wavelengths": 0.102, "birefringence_at_589_nm": 0.128, "abbe_number": 13, "onset_of_direct_absorption_at_1_per_μm_eV": 3.46, "onset_above_band_gap_eV": 0.18, "onset_of_direct_absorption_at_10_per_μm_eV": 3.78, "direct_absorption_at_589_nm_per_μm": 0, "efficiency_of_an_ideal_solar_cell_0.5_μm_thick_by_direct_absorption_percent": 1.4}, "ground_state": {"method": "r²SCAN+rVV10", "program": "dft", "energy_above_hull_meV_per_atom": 0, "magnetic_order": "antiferromagnetic"}, "notes_on_the_results": {"notes": ["Every transition is moved up by 0.68 eV, which makes the least direct gap 3.41 eV, as in HSE06. The band gap in HSE06 is 3.27 eV, and without phonons nothing is absorbed between the two.", "The transition across r²SCAN+rVV10's least direct gap, at Γ, is allowed: its Kane energy 2|p|²/m is 1.27 eV, as a mean over polarisations (0.00 along a, 3.8 along b and 0.00 along c). Another strong transition lies only 0.04 eV higher, and isn't counted.", "Some polarisation reaches 1 per μm at 3.42 eV, and at 3.66 eV all of them do, a spread of 0.24 eV. By axis, it is first reached at 3.46 eV along a, 3.42 eV along b and 3.66 eV along c.", "Up to 10 eV, the mean ε₂, smoothed, has 5 peaks, of which the lowest in energy and the most prominent are 4.0 at 4.1 eV, 4.3 at 4.5 eV, 5.3 at 5.4 eV and 5.3 at 6.7 eV."]}, "run_times": {"this_property": ["HSE06 single point with band energies (10 atoms, 32 k-points, bands at 5 k-points, spin-polarised): 71 s on 16 vCPUs (AMD EPYC).", "r²SCAN+rVV10 single point with independent-particle optics, 2 runs (10 atoms, 128 k-points, spin-polarised): 48 s (1 k-point for the optics, 33 empty bands) and 4.2 min (62 empty bands) on 16 vCPUs (AMD EPYC).", "Together these used 98 vCPU-minutes."]}}